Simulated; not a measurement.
{"formula": "Au(HF2)F4", "space_group": "C2", "property": "refractive index and optical absorption", "method": {"name": "r²SCAN+rVV10 by independent particles, moved to HSE06's gap, without excitons, local fields, phonons or spin–orbit coupling", "program": "dft", "known_error": "In our tests on 54 crystals with direct gaps over 1.2 eV, it missed the refractive index measured below the gap by 3% on average, while Abbe numbers were about a quarter too high, and absorption near the edge was often only half the measured."}, "notes": ["Local fields would lower the index and the absorption most for light polarised perpendicular to its chains. If p, d or f levels of Au form a band edge, spin–orbit coupling mixes them, which can brighten a weak or forbidden transition, though not one that parity forbids, and can shrink the spread between polarisations.", "If this gap lies between the filled and the empty d levels of Au, excitations within that shell can absorb light far below it.", "The onsets share the error of HSE06's gap. In our one test on a compound with trivalent Cu, Ag or Au, the mixed-valent AgO, HSE06's gap was a few tenths of an eV narrower than the measured one, though it often overstates other metals' gaps between d levels.", "Coordinates of k are in the reciprocal axes of the conventional cell.", "The remaining notes are on the crystal's structure and ground state.", "In our tests on compounds of Rh, Ir, Pd, Pt or Au with oxygen or a halogen, the gap in r²SCAN+rVV10 was typically 30 to 50% narrower than HSE06's, which may itself be too wide."], "values": {"refractive_index_at_long_wavelengths": 1.81, "electronic_permittivity": 3.29, "refractive_index_at_589_nm": 1.86, "refractive_index_at_589_nm_by_polarisation": {"at 33° from a": 1.81, "along b": 1.82, "at 39° from c": 1.96}, "birefringence_at_long_wavelengths": 0.133, "birefringence_at_589_nm": 0.147, "abbe_number": 21, "onset_of_direct_absorption_at_1_per_μm_eV": 3.73, "onset_above_band_gap_eV": 0.18, "onset_of_direct_absorption_at_10_per_μm_eV": 3.89, "direct_absorption_at_589_nm_per_μm": 0, "efficiency_of_an_ideal_solar_cell_0.5_μm_thick_by_direct_absorption_percent": 0.5}, "structure": {"cell": {"a": 4.875, "b": 8.382, "c": 4.59, "beta": 96.66}, "sites": [["Au", "2a", 0, 0, 0], ["H", "2b", 0, 0.8367, 0.5], ["F", "4c", 0.1216, 0.8353, 0.7311], ["F", "4c", 0.1269, 0.1582, 0.7616], ["F", "4c", 0.157, 0.4975, 0.7551]], "relaxed_in": "r²SCAN+rVV10", "starting_structure": "a guess, made by putting other elements into another crystal's structure, and relaxing or resizing it with learned potentials"}, "ground_state": {"method": "r²SCAN+rVV10", "program": "dft", "energy_above_hull_meV_per_atom": 0, "magnetic_order": "none"}, "notes_on_the_results": {"notes": ["Every transition is moved up by 1.63 eV, which makes the least direct gap 3.68 eV, as in HSE06. The band gap in HSE06 is 3.55 eV, and without phonons nothing is absorbed between the two.", "The transition across r²SCAN+rVV10's least direct gap, at the zone-boundary point k = (0.5, 0.5, −0.5), is forbidden or nearly so: its Kane energy 2|p|²/m is under 0.01 eV. The first transition at that point whose mean Kane energy is 1 eV or more lies 2.37 eV higher.", "Some polarisation reaches 1 per μm at 3.69 eV, and at 3.85 eV all of them do, a spread of 0.16 eV. The first polarisation lies at 37° from c and the last at 8° from a, 68° apart.", "Up to 11 eV, the mean ε₂, smoothed by 0.1 eV, has 5 peaks, of which the lowest in energy and the most prominent are 1.0 at 4.0 eV, 1.9 at 5.4 eV, 6.1 at 6.5 eV and 8.4 at 7.6 eV.", "In hindsight, the test on AgO probably shows no error of HSE06's.", "The remaining notes are on the crystal's structure and ground state.", "The crystal's relaxation began in space group P1 with 8 atoms in the primitive cell, and ended within 0.03 Å of the higher symmetry of space group C2."]}, "run_times": {"this_property": ["HSE06 single point with band energies (8 atoms, 5×5×5 k-mesh, bands at 9 k-points): 14 s on 16 vCPUs (AMD EPYC).", "r²SCAN+rVV10 single point with independent-particle optics (8 atoms, 180 k-points, 90-point k-mesh for the optics, 54 bands, k·p interpolation between the k-points): 44 s on 4 vCPUs (Intel Xeon).", "r²SCAN+rVV10 single point with independent-particle optics (8 atoms, 180 k-points, 1 k-point for the optics, 12 empty bands): 41 s on 4 vCPUs (Intel Xeon).", "Together these used 9.4 vCPU-minutes."]}}